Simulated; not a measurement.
{"formula": "BaRuO3", "space_group": "P6_3/mmc", "property": "magnetocrystalline anisotropy and orbital moments", "method": {"name": "r²SCAN with spin–orbit coupling, by second variation with a local stand-in for r²SCAN's exchange–correlation kernel in the spins' response", "program": "dft", "known_error": "On 20 ferromagnetic metals in our tests, given their measured structures and orders, it had the measured easy direction for 15 and the anisotropy constant within a factor of two for 10, but another order can reverse its sign."}, "notes": ["These values belong to the calculated collinear order, which may well not be the real one, and another order would have others.", "The finest k-mesh has 1,176 points, with 218 empty bands and a smearing of 0.1 eV.", "An element's sites are numbered as they come in the structure.", "The remaining notes are on the crystal's structure and ground state.", "The measured crystal that matches it was made under high pressure, and may be only metastable at normal pressure.", "Without a U, r²SCAN can turn an insulating oxide or halide with moments into a metal.", "r²SCAN can give a metal moments that are too large, or that the real one lacks, and can choose the wrong order."], "caution": "The crystal's structure or ground state is in some doubt; see the notes after the results.", "structure": {"cell": {"a": 5.744, "c": 14.124}, "sites": [["Ba", "2b", 0, 0, 0.25], ["Ba", "4f", "1/3", "2/3", 0.0906], ["Ru", "2a", 0, 0, 0], ["Ru", "4f", "1/3", "2/3", 0.6564], ["O", "6h", 0.5148, 0.0296, 0.25], ["O", "12k", 0.1645, 0.329, 0.5801]], "relaxed_in": "r²SCAN", "starting_structure": "a measured one from the Crystallography Open Database"}, "values": {"anisotropy_constant_MJ_per_m3": null}, "ground_state": {"method": "r²SCAN", "program": "dft", "energy_above_hull_meV_per_atom": 0, "magnetic_order": "ferromagnetic"}, "notes_on_the_results": {"notes": ["None of the figures below is given as a value, since it is an oxide or a halide that comes out as a metal, which is often false and then spoils the anisotropy.", "Spin–orbit coupling is added to the collinear state by second variation. In r²SCAN the spin moments within atomic spheres are Ru1 1.15, Ru2 1.11, O1 0.08, O2 0.22 μB. The net spin moment gives μ₀M = 0.35 T.", "The spins come out lying in the plane at right angles to c. Along c they cost 1.07 meV per magnetic atom more, so K = −2.55 MJ/m³, to within about 0.11 from the k-points and their smearing.", "Orbital moments within atomic spheres, in second variation, with the spins along c and then along a, and positive where parallel to the atom's spin: Ru1 0.001 and 0.008; Ru2 0.029 and 0.018; O1 0.004 and 0.004; O2 0.005 and 0.006 μB.", "The remaining notes are on the crystal's structure and ground state.", "The Ru ions lie on a symmetry axis and, by a rough count from the net moment, may have their d level partly filled, and no run started from a Jahn–Teller distortion that alternates from ion to ion. So r²SCAN could have missed a gap that needs such a distortion, or an order of the orbitals or charges.", "The ground state leaves out spin–orbit coupling, which is strong on Ru, and can change or remove the moments, and with them the order and any gap."]}, "run_times": {"this_property": ["r²SCAN single point with force-theorem magnetic anisotropy, 2 runs (30 atoms, 147 k-points, spin-polarised): 89 s and 5.4 min (1,176-point k-mesh for the non-self-consistent bands) on 16 vCPUs.", "pymatgen, Ewald sums of magnetic dipoles: 1 s on 4 vCPUs (AMD EPYC).", "Together these used 1.8 vCPU-hours."]}}